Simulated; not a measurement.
{"formula": "Ti8CN7", "space_group": "Fm-3m", "property": "core-level binding energy in X-ray photoemission", "of": {"line": "C 1s"}, "method": {"name": "HSE06 without the valence electrons' spin–orbit coupling, with a core electron lifted to the Fermi level on one atom in a supercell of 64 atoms, and the valence electrons relaxed (ΔSCF)", "program": "dft", "known_error": "In our tests without moments, this calculation in HSE06 missed 25 measured lines of B to Ti by 0.45 eV on average, mostly on the low side."}, "notes": ["The energies are the calculation's own, with no measured line to set their scale. In the supercell, the DFT code's search for a lower state of the electrons was off. Satellites, vibrations and surfaces are left out."], "structure": {"cell": {"a": 8.488}, "sites": [["Ti", "8c", 0.25, 0.25, 0.25], ["Ti", "24e", 0.2475, 0, 0], ["C", "4a", 0, 0, 0], ["N", "4b", 0.5, 0.5, 0.5], ["N", "24d", 0, 0.25, 0.25]], "relaxed_in": "r²SCAN", "starting_structure": "an ordered model of a disordered alloy, made by putting other elements into a structure from the Materials Project or the Crystallography Open Database and relaxing it with the learned potential PET-OMat"}, "values": {"binding_energy_from_the_fermi_level_eV": 281.97, "counted_from": "the Fermi level"}, "ground_state": {"method": "r²SCAN", "program": "dft", "energy_above_hull_meV_per_atom": 1, "magnetic_order": "none"}, "notes_on_the_results": {"notes": ["The same calculation in plain r²SCAN gives 282.12 eV. Part of that difference is the core's own, and alike in all of the element's crystals."]}, "run_times": {"this_property": ["HSE06 single point (16 atoms, 6×6×6 k-mesh): 86 s on 16 vCPUs (AMD EPYC).", "HSE06 ΔSCF core-level binding energy from a ground state and a spin-polarised core-hole run (64 atoms, 54 k-points): 13 min on 32 vCPUs (AMD EPYC).", "r²SCAN single point (16 atoms, 6×6×6 k-mesh): 7 s on 4 vCPUs (AMD EPYC).", "r²SCAN ΔSCF core-level binding energy from a ground state and a spin-polarised core-hole run (64 atoms, 54 k-points): 60 s on 16 vCPUs (AMD EPYC).", "Together these used 7.4 vCPU-hours."]}}